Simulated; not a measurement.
{"formula": "BaLa5Zn4", "space_group": "P4/mmm", "property": "electric field gradients and quadrupole couplings", "method": {"name": "r²SCAN", "program": "dft", "known_error": "These runs use the DFT code's usual PAW data, as the ground state did."}, "notes": ["The gradients are for atoms at rest. Vzz is the tensor's principal value of largest size. A coupling is the size of eQVzz/h, for the isotope's tabulated quadrupole moment Q (Stone, IAEA, INDC(NDS)-0833, 2021). A site's number counts its element's sites in the structure's order.", "The gradients are those of the magnetic state, whose order, uneven filling of the orbitals or slight distortion can give a site a gradient or an asymmetry that the structure's symmetry forbids. Where it makes a site's atoms differ, the largest is given. An NQR line leaves out the hyperfine field of that order, which would split it."], "caution": "Some of these results are doubtful; see the notes after them.", "values": {"sites": {"Ba": {"Vzz_1e21_V_per_m2": -7.58, "asymmetry": 0.0, "isotope": "137Ba", "quadrupole_coupling_size_MHz": 43.3, "highest_NQR_line_MHz": 21.6}, "La1": {"Vzz_1e21_V_per_m2": 3.72, "asymmetry": 0.0, "Vzz_axis": "along c", "isotope": "139La", "quadrupole_coupling_size_MHz": 18.5, "highest_NQR_line_MHz": 3.97}, "La2": {"Vzz_1e21_V_per_m2": 2.02, "asymmetry": 0.0, "Vzz_axis": "along c (towards a neighbouring La)", "isotope": "139La", "quadrupole_coupling_size_MHz": 10.1, "highest_NQR_line_MHz": 2.15}, "La3": {"Vzz_1e21_V_per_m2": 6.79, "asymmetry": 0.0, "Vzz_axis": "along c (towards a neighbouring La)", "isotope": "139La", "quadrupole_coupling_size_MHz": 33.8, "highest_NQR_line_MHz": 7.25}, "Zn1": {"Vzz_1e21_V_per_m2": 0.65, "asymmetry": 0.0, "isotope": "67Zn", "quadrupole_coupling_size_MHz": 1.93, "highest_NQR_line_MHz": 0.579}, "Zn2": {"Vzz_1e21_V_per_m2": 0.31, "asymmetry": 0.0, "isotope": "67Zn", "quadrupole_coupling_size_MHz": 0.917, "highest_NQR_line_MHz": 0.275}}}, "structure": {"cell": {"a": 3.81, "c": 21.323}, "sites": [["Ba", "1a", 0, 0, 0], ["La", "1d", 0.5, 0.5, 0.5], ["La", "2h", 0.5, 0.5, 0.1619], ["La", "2h", 0.5, 0.5, 0.3264], ["Zn", "2g", 0, 0, 0.2403], ["Zn", "2g", 0, 0, 0.4128]], "relaxed_in": "r²SCAN", "starting_structure": "a calculated one from the Alexandria database"}, "ground_state": {"method": "r²SCAN", "program": "dft", "energy_above_hull_meV_per_atom": null, "magnetic_order": "ferromagnetic", "kind_of_order_is_decided_in_this_method": false}, "notes_on_the_results": {"notes": ["At Ba, Zn1 and Zn2, a coarser mesh of k-points may change the gradient by up to a quarter, or by 0.04 × 10²¹ V/m² where it is small.", "The remaining notes are on the crystal's structure and ground state.", "The magnetic order is undecided, since the lowest states are too close to rank with confidence. DFT often gives a metal weak moments that the real one lacks, so this one's may not be real.", "We don't give the energy above the hull, which is in doubt."]}, "run_times": {"this_property": ["r²SCAN single point with electric field gradients (10 atoms, 1,350 k-points, spin-polarised): 4.9 min on 16 vCPUs (Intel Xeon).", "r²SCAN single point with electric field gradients on a coarser k-mesh as a check (10 atoms, 576 k-points, spin-polarised): 3.8 min on 4 vCPUs (Intel Xeon).", "Together these used 94 vCPU-minutes."]}}